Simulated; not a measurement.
{"formula": "K3Ta3O6(BO3)2", "space_group": "P-62m", "property": "Seebeck coefficient against doping and temperature", "of": {"carriers": "holes"}, "method": {"name": "Boltzmann equation at a constant relaxation time, on HSE06's bands with spin–orbit coupling, as our own script fitted them to its levels and r²SCAN's", "program": "The DFT code and BoltzTraP2 26.3.1", "known_error": "In our only tests with gaps over 1 eV in r²SCAN, on three oxides and TiCoSb, whose gaps reach 2.2 eV, it fell short of all 14 measured coefficients, typically by a third."}, "notes": ["BoltzTraP2 interpolated the bands from 140 k-points that symmetry leaves distinct, and misses further points near the edges by about 2 meV.", "Each mass is that of one parabolic band with as many holes and the same conductivity or Seebeck coefficient.", "The values without an axis are for grains of all orientations side by side.", "While one sign of carrier conducts, the coefficient depends on how the relaxation time changes with energy, and not on its length. The second set of values has scattering in proportion to the density of states, which in doped crystals missed measurements by more, nearly always falling short, and sometimes had the wrong sign.", "Doping only moves the Fermi level in the static crystal's bands, which is crude at 10²¹ per cm³. Phonon drag and polarons are left out, and whether the crystal can be so doped or so heated isn't calculated.", "The remaining notes are on the crystal's structure and ground state.", "In a wide-gap oxide of Ti, V, Nb, Ta, Mo or W, the gap in r²SCAN is typically 0 to 15% below the measured edge of absorption, by our tests."], "caution": "Some of these results are doubtful; see the notes after them.", "structure": {"cell": {"a": 8.804, "c": 3.904}, "sites": [["K", "3f", 0.4045, 0, 0], ["Ta", "3g", 0.7537, 0, 0.5], ["B", "2d", "1/3", "2/3", 0.5], ["O", "3f", 0.7367, 0, 0], ["O", "3g", 0.1802, 0, 0.5], ["O", "6k", 0.1879, 0.6846, 0.5]], "relaxed_in": "r²SCAN", "starting_structure": "a measured one from the Crystallography Open Database"}, "values": {"net_doping_per_cm3": [1e+18, 1e+19, 1e+20, 1e+21], "seebeck_coefficient_microvolt_per_K": {"300 K": [765, 567, 368, 168], "600 K": [813, 614, 416, 216], "900 K": [850, 651, 453, 255]}, "seebeck_coefficient_with_scattering_by_density_of_states_microvolt_per_K": {"300 K": [767, 569, 371, 175], "600 K": [806, 607, 408, 206], "900 K": [834, 636, 437, 238]}, "seebeck_coefficient_by_axis_microvolt_per_K": {"a": {"300 K": [774, 576, 377, 169], "600 K": [823, 625, 426, 227], "900 K": [863, 665, 467, 269]}, "c": {"300 K": [761, 563, 364, 167], "600 K": [808, 610, 411, 211], "900 K": [843, 645, 446, 248]}}, "conductivity_over_relaxation_time_1e18_per_ohm_m_s": {"300 K": [0.006, 0.06, 0.6, 6.2], "600 K": [0.0058, 0.058, 0.58, 5.7], "900 K": [0.0051, 0.051, 0.51, 5.0]}, "conductivity_over_relaxation_time_by_axis_1e18_per_ohm_m_s": {"a": {"300 K": [0.0026, 0.026, 0.26, 2.8], "600 K": [0.0026, 0.026, 0.26, 2.6], "900 K": [0.0025, 0.025, 0.25, 2.4]}, "c": {"300 K": [0.013, 0.13, 1.3, 13], "600 K": [0.012, 0.12, 1.2, 12], "900 K": [0.01, 0.1, 1.0, 10]}}, "fermi_level_below_the_valence_band_top_eV": {"300 K": [-0.17, -0.11, -0.05, 0.02], "600 K": [-0.39, -0.27, -0.15, -0.02], "900 K": [-0.62, -0.44, -0.26, -0.07]}, "conductivity_mass_in_electron_masses": {"300 K": [4.7, 4.7, 4.7, 4.6], "600 K": [4.9, 4.9, 4.9, 5.0], "900 K": [5.5, 5.5, 5.5, 5.6]}, "seebeck_mass_in_electron_masses": {"300 K": [8.2, 8.2, 8.1, 7.2], "600 K": [5.9, 5.9, 5.9, 5.5], "900 K": [5.2, 5.3, 5.2, 5.1]}, "highest_power_factor_over_relaxation_time_1e10_W_per_m_K2_s": {"300 K": 17, "600 K": 26, "900 K": 33}, "doping_at_that_power_factor_per_cm3": {"300 K": 1e+21, "600 K": 1e+21, "900 K": 1e+21}, "seebeck_coefficient_at_that_power_factor_microvolt_per_K": {"300 K": 171, "600 K": 216, "900 K": 255}, "gap_of_these_bands_eV": 4.21}, "ground_state": {"method": "r²SCAN", "program": "dft", "energy_above_hull_meV_per_atom": 0, "magnetic_order": "none"}, "notes_on_the_results": {"notes": ["The bands are r²SCAN's, corrected by a fit to HSE06's own levels at 48 k-points. Near the edges the fit misses a point that is left out of it by about 9 meV, on average.", "The bands have a gap of 4.21 eV, against a gap of 3.22 eV in r²SCAN with spin–orbit coupling.", "Within 0.3 eV of their top, the valence bands have maxima at A (one valley, shared by 2 bands), at L (3 valleys, 0.03 eV lower), at Γ (one valley, 0.16 eV lower), at A (one valley, 0.19 eV lower) and further off at other points. Near the valence band's top the fit misses one of HSE06's own levels by 29 meV, so a valley there may be only the fit's, and the holes' masses and coefficients may be well off. Valleys with a barrier of under 15 meV between them count as one.", "The highest power factor is sought among the dopings of 10¹⁷ to 10²¹ per cm³ that give the coefficient the carriers' own sign, and leave the Fermi level within 0.5 eV of the gap. At 600 and 900 K it is still rising at one of those limits."]}, "run_times": {"this_property": ["r²SCAN+SOC single point with band energies, 6 runs (20 atoms, 54 k-points): from 13 s (bands at 6 k-points) to 47 s (bands at 50 k-points) on 16 vCPUs (AMD EPYC), summing to 2.8 min.", "Gaussian-process model of a hybrid's correction to the bands, 4 runs: 1 to 2 s each on 4 vCPUs (AMD EPYC), summing to 6 s.", "HSE06+SOC single point with band energies, 4 runs (20 atoms, 20 k-points, light settings): from 4.5 min to 13 min (both of those: bands at 9 k-points) on 16 vCPUs, summing to 30 min.", "BoltzTraP2, band interpolation and Boltzmann transport (20 atoms, 28 bands, 140 irreducible k-points): 7 s on 4 vCPUs (AMD EPYC).", "BoltzTraP2, band interpolation and search for valleys (20 atoms, 28 bands, 140 irreducible k-points): 4 s on 4 vCPUs (AMD EPYC).", "Together these used 8.7 vCPU-hours."]}}